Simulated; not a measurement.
{"formula": "Mn3SnBr8", "space_group": "R-3m", "property": "magnetic ground state among collinear orders", "method": {"name": "r²SCAN+U+rVV10 (U = 1.7 eV on Mn)", "program": "dft", "known_error": "On oxides and halides with a U in our tests, it told rightly whether a magnet has a net moment or is an antiferromagnet in 158 of 184, missed measured ordered moments by 0.3 μB on average, and gave an order to 10 of 11 that really have none. Its competing phases and elements may have used any of our builds. Put on one zero, their energies agreed within 0.13 meV per atom in nine of ten, but about one magnetic run in fifty ended in another state."}, "notes": ["The moments are spins alone, and a site's is that within a sphere whose radius is about 0.4 of its atom's shortest bond.", "A label such as Br1 counts that element's sites, in the structure's order.", "The values with spin–orbit coupling rest on a further run, with no atom moved and the spins started along c. All the others leave it out.", "In our tests on five chlorides and bromides, the gap in r²SCAN with a U was up to 1.5 eV too narrow."], "caution": "Some of these results are doubtful; see the notes after them.", "values": {"magnetic_order": "antiferromagnetic", "kind_of_order_is_decided_in_this_method": true, "net_moment_μB_per_formula_unit": 0.0, "site_moments_μB": {"Mn": [4.58, -4.58], "Br1": [0.06, -0.06], "Br2": [0.04, -0.04]}, "with_spin_orbit": {"sizes_of_spin_moments_μB": {"Mn": 4.58}}, "without_it_on_the_same_k_points": {"sizes_of_spin_moments_μB": {"Mn": 4.58}}, "list_of_orders": [{"order": "the ground state's order (spins opposed in none of the Mn–Mn pairs at 3.99 Å, all at 6.68 Å and none at 6.92 Å)", "energy_meV_per_magnetic_atom": -0.8}, {"order": "parallel spins", "energy_meV_per_magnetic_atom": 0}, {"order": "spins opposed in 2/3 of the Mn–Mn pairs at 3.99 Å, 1/3 at 6.68 Å and 1/3 at 6.92 Å", "energy_meV_per_magnetic_atom": 1.0}, {"order": "spins opposed in 2/3 of the Mn–Mn pairs at 3.99 Å, 2/3 at 6.68 Å and 1/3 at 6.92 Å", "energy_meV_per_magnetic_atom": 1.2}]}, "structure": {"cell": {"a": 7.987, "c": 18.785}, "sites": [["Mn", "9d", 0.5, 0, 0.5], ["Sn", "3b", 0, 0, 0.5], ["Br", "6c", 0, 0, 0.2466], ["Br", "18h", 0.154, 0.846, 0.0842]], "relaxed_in": "r²SCAN+U+rVV10 (U = 1.7 eV on Mn)", "starting_structure": "a calculated one from the Alexandria database"}, "ground_state": {"method": "r²SCAN+U+rVV10", "program": "dft", "energy_above_hull_meV_per_atom": 33}, "notes_on_the_results": {"notes": ["By their coarse meshes of k-points, the list's energies can be several meV off.", "The crystal's relaxation began in space group C2/m with 12 atoms in the primitive cell, and ended within 0.03 Å of the higher symmetry of space group R-3m.", "Spins are parallel out to 3.99 Å, and opposed in all of the Mn–Mn pairs at 6.67 Å and in none at 6.92 Å. The spins form alternating (001) layers, 6.3 Å apart.", "This is the lowest state found from 11 collinear starts. The list's distances and energies, per Mn, are from rougher runs with fewer k-points, on the structure relaxed from parallel spins. With the two compared states relaxed and with the full k-points, this state lies 0.8 meV per Mn below parallel spins. The list leaves out further states, from +1.3 up."]}}